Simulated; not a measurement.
{"formula": "Sr2RhPtAl4", "space_group": "Amm2", "property": "plasma frequency and Fermi velocity", "method": {"name": "r²SCAN", "program": "The DFT code and BoltzTraP2 26.3.1", "known_error": "In our tests on 28 metals, its plasma frequencies missed the measured ones by 13% in the median and were mostly too high, most of all in the magnets Fe and FeSn, at 1.7 and 2.6 times the measured."}, "notes": ["BoltzTraP2 interpolated the bands from 1400 irreducible k-points. The sums over the Fermi surface are at 300 K, without spin–orbit coupling. The plasma frequency is Drude's, unscreened. All electrons are taken to have one mean free path λ, which isn't calculated. Correlations that make electrons heavier are left out."], "values": {"plasma_frequency_eV": 4.01, "rms_fermi_velocity_1e5_m_per_s": 5.57, "resistivity_times_mean_free_path_1e-16_ohm_m2": 18.1, "lowest_plasma_frequency_eV": 3.01, "highest_plasma_frequency_eV": 4.73, "resistivity_times_mean_free_path_along_best_axis_1e-16_ohm_m2": 13.6, "resistivity_times_mean_free_path_along_worst_axis_1e-16_ohm_m2": 26.4}, "structure": {"cell": {"a": 7.347, "b": 4.232, "c": 11.454}, "sites": [["Sr", "2a", 0, 0, 0], ["Sr", "2b", 0.5, 0, 0.0951], ["Rh", "2a", 0, 0, 0.2648], ["Pt", "2b", 0.5, 0, 0.8269], ["Al", "4c", 0.1852, 0, 0.7308], ["Al", "4c", 0.3091, 0, 0.3621]], "relaxed_in": "r²SCAN", "starting_structure": "a calculated one from the Open Quantum Materials Database"}, "ground_state": {"method": "r²SCAN", "program": "dft", "energy_above_hull_meV_per_atom": 13, "magnetic_order": "none"}, "notes_on_the_results": {"notes": ["The plasma frequency is 4.73 eV along b, 4.11 along a and 3.01 along c, with a root mean square of 4.01. On their own k-mesh, these sums have 0.44 states per eV and atom at the Fermi level.", "The resistivity times λ is 13.6 × 10⁻¹⁶ Ω m² along b, 18.3 along a and 26.4 along c, with a harmonic mean of 18.1."]}, "run_times": {"this_property": ["r²SCAN single point with band energies (8 atoms, 240 k-points, bands at 83 k-points): 24 s on 4 vCPUs (AMD EPYC).", "r²SCAN single point with band energies, 6 runs (8 atoms, 240 k-points): from 12 s (bands at 228 k-points) to 26 s (bands at 1,400 k-points) on 16 vCPUs (AMD EPYC), summing to 96 s.", "BoltzTraP2, band interpolation and Boltzmann transport, 4 runs (8 atoms, 5 bands): from 4 s (83 irreducible k-points) to 12 s (1,400 irreducible k-points) on 4 vCPUs (AMD EPYC), summing to 27 s.", "Together these used 29 vCPU-minutes."]}}